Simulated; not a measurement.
{"property": "XPS core-level shifts at a defect", "host": "crystalline InGaZnO₄, with Ga and Zn ordered in rows", "formula": "InGaZnO4", "space_group": "P2/m", "defect": "an interstitial Ga", "symbol": "Ga_i(+1)", "charge": 1, "series": ["Core-level shifts of the host's atoms around native defects in crystalline InGaZnO₄, with Ga and Zn ordered in rows"], "method": "Every value is calculated by DFT, and not measured, in the plane-wave PAW program VASP 6.6.1. The cell has 168 sites, on a lattice from r²SCAN in our DFT code, with one mean-value k-point, a cutoff of 410 eV, a finer grid for the density than usual and the PAW files Ga_d_GW, In_d, O and Zn. The start is the lowest state of this charge in an earlier search of many sites, shapes and spins, in r²SCAN and HSE06. Its relaxation is in the meta-GGA r²SCAN, as a closed shell. That state's bonds, charges and core levels are used to choose at most three atoms, within 5.5 Å of the defect. On that structure, r²SCAN, the screened hybrid HSE06 and the GGA PBEsol give each one's binding energy as the difference of two total energies (ΔSCF), without and with a whole core hole. Its electron leaves the cell, the valence electrons relax, and the atoms and the other core electrons are held. The hole has no spin, and there is no spin–orbit coupling. Such an energy holds a constant of the PAW file, so only its shift is given, from a reference in the same supercell. Our own code aligns each cell with the perfect one by its far atoms' core levels, and takes out the potential of a charged defect's images, as Kumagai and Oba's point charges (Phys. Rev. B 89, 195205) in the crystal's calculated static permittivity. Bader charges are from critic2, with the smooth valence density summed in the whole density's basins, so they can differ from all-electron ones. The warm-ups start from neutral atoms' density, which in a charged cell draws a harmless warning from VASP's mixer (BRMIX).", "definitions": "A positive shift is to a higher binding energy. It's that between two peaks of one sample, with one Fermi level, in the limit of few defects. A defect that moves the Fermi level also moves all the peaks together, which isn't counted. A charged defect's own potential is counted, with no screening by free carriers or by a nearby defect of the other sign. The initial-state part is from the Kohn–Sham core level in the ground state, and the screening part is the rest, which is negative where the electrons screen the hole better than at the reference. The final state is the one that an SCF with a closed shell reached, and there are no satellites, widths or intensities. Few atoms lie beside a dilute defect, so a shift doesn't show that its peak could be seen. A small v is a vacancy.", "lab_check": "This method missed its lab check, whose mark was a mean miss of 25%. On 36 shifts of a host's atom with one or two known bonds changed, r²SCAN's mean miss was 0.63 eV, or 56% of the measured shifts' mean size (59% in HSE06 and 52% in PBEsol). Of the 34 that were measured at 0.3 eV or more, it gave 33 the right sign and 1 almost no shift, but it gave the smaller shift of Si–H in silicon the wrong sign. All are lines of O, C, Si, Ge or As, so no metal's line was checked, and none was measured at a lone defect in a bulk crystal. They are of the same bond at a surface, at an interface or in a film, where its strain, screening and charge differ. Our shift was too large in 13 of the 14 where our defect was charged (mostly O–H), and too small in 15 of the 22 where it was neutral. On 6 shifts between two forms of a guest, mostly in heavily doped or implanted samples, r²SCAN's mean miss was 2.55 eV (89%), with every sign right. Most of that miss is from two shifts in SiO₂ between forms of opposite charge, which it made about 2.5 times too large.", "known_error": "In our tests in r²SCAN, a cell about twice as large moved 35 shifts at 16 charged defects by a mean 0.02 eV (1.5% of their mean size) and at most 0.08, and 12 shifts at 6 neutral ones by a mean 0.04 eV (6%) and at most 0.15, at a deep defect in silicon. A cutoff of 600 eV with harder PAW files for the light elements moved 20 shifts by a mean 0.01 eV (0.7%). Like atoms' core levels in the perfect cells differ by up to 0.04 eV, and mostly by under 0.01, so a shift of under 0.1 eV means little. Searching 47 defects again, with three times the random moves, found a state that was over 0.1 eV lower at 5 of their 154 stable charges (3%), all in oxides.", "notes": ["In the search for starts, the same atoms had a lower state as another defect, so this one is metastable."], "lines": [{"line": "In 3d", "atom": "In1", "which": "part of the defect itself, on no site of In's own or sharing one", "neighbours_in_r²SCAN": "4 O at 2.10 to 2.17 Å, 3 Ga at 2.39 to 2.96 Å and 1 Zn at 2.94 Å", "Bader_charge_in_r²SCAN_e": 1.29, "against": "the mean line of In's sites in the perfect crystal", "shift_eV": {"r²SCAN": -0.19, "HSE06": -0.27, "PBEsol": -0.04}, "agreement_between_methods": "The three methods don't settle the sign, as at least one is within 0.1 eV of zero. They span 0.23 eV, or 138% of their mean size.", "parts_in_r²SCAN_eV": {"initial_state": 0.52, "screening": -0.71}, "alignment_and_images_included_in_r²SCAN_eV": 0.41, "reference_sites_in_r²SCAN": [{"share": 0.5, "neighbours": "6 O at 2.17 to 2.23 Å", "Bader_charge_e": 1.94, "shift_from_the_mean_eV": -0.03}, {"share": 0.5, "neighbours": "6 O at 2.15 to 2.21 Å", "Bader_charge_e": 1.94, "shift_from_the_mean_eV": 0.03}]}, {"line": "O 1s", "atom": "O7", "which": "the O whose bonds the defect changes most, or one of several such, which is on or near a site of its own, 2.1 Å from the nearest part of the defect", "neighbours_in_r²SCAN": "2 Ga at 2.01 Å, 1 In at 2.10 Å and 2 Zn at 2.20 to 2.45 Å", "Bader_charge_in_r²SCAN_e": -1.32, "against": "the line of O on the same kind of site in the perfect crystal", "shift_eV": {"r²SCAN": 0.75, "HSE06": 0.76, "PBEsol": 0.72}, "shift_from_the_mean_line_of_all_its_sites_eV": {"r²SCAN": 1.01, "HSE06": 1.04, "PBEsol": 0.99}, "agreement_between_methods": "The three methods agree on the sign. They span 0.04 eV, or 5% of their mean size.", "parts_in_r²SCAN_eV": {"initial_state": 1.0, "screening": -0.25}, "alignment_and_images_included_in_r²SCAN_eV": 0.4, "reference_sites_in_r²SCAN": [{"share": 0.25, "neighbours": "2 Ga at 1.88 to 2.15 Å and 2 Zn at 1.97 to 1.98 Å", "Bader_charge_e": -1.3, "shift_from_the_mean_eV": 0.07}, {"is_this_atom's": true, "share": 0.25, "neighbours": "2 Ga at 1.89 to 1.90 Å and 2 Zn at 1.99 to 2.34 Å", "Bader_charge_e": -1.3, "shift_from_the_mean_eV": 0.27}, {"share": 0.25, "neighbours": "1 Zn at 1.98 Å and 3 In at 2.15 to 2.17 Å", "Bader_charge_e": -1.28, "shift_from_the_mean_eV": -0.24}, {"share": 0.25, "neighbours": "1 Ga at 1.94 Å and 3 In at 2.21 to 2.23 Å", "Bader_charge_e": -1.3, "shift_from_the_mean_eV": -0.1}]}, {"line": "Ga 2p", "atom": "Ga2", "which": "part of the defect itself, on no site of Ga's own or sharing one", "neighbours_in_r²SCAN": "4 O at 1.91 to 1.99 Å and 1 In at 2.39 Å", "Bader_charge_in_r²SCAN_e": 1.45, "against": "the line of Ga in the perfect crystal", "shift_eV": {"r²SCAN": -0.12, "HSE06": -0.21, "PBEsol": 0.02}, "agreement_between_methods": "The three methods don't settle the sign, as at least one is within 0.1 eV of zero. They span 0.23 eV, or 197% of their mean size.", "parts_in_r²SCAN_eV": {"initial_state": 0.62, "screening": -0.74}, "alignment_and_images_included_in_r²SCAN_eV": 0.41, "reference_sites_in_r²SCAN": [{"neighbours": "5 O at 1.88 to 2.15 Å", "Bader_charge_e": 1.93}]}], "structure_in_r²SCAN": {"shape": "One In lies between the sites, with 4 O at 2.10 to 2.17 Å, 3 Ga at 2.39 to 2.96 Å and 1 Zn at 2.94 Å. One Ga lies between the sites, with 4 O at 1.91 to 1.99 Å and 1 In at 2.39 Å. A 6-fold site of In is empty, 1.14 Å from the In and 1.25 Å from the Ga. Those two atoms are 2.39 Å apart. The empty site of In is of kind 2 of 2, which has 6 O at 2.15 to 2.21 Å in the perfect crystal.", "largest_force_eV_per_Å": 0.03, "triplet_above_the_closed_shell_at_this_structure_and_k_point_eV": 1.16, "nearest_and_most_shifted_atoms": {"columns": "atom, x, y and z (Å from the defect's middle), Bader charge (e), and initial-state shift (eV; Ga 2p, In 3d, O 1s and Zn 2p) from its own site in the perfect crystal, or for one of the defect's own atoms from its reference", "rows": ["In1 -0.005 -0.001 -1.177 +1.29 +0.52", "Ga2 -0.001 -0.003 1.212 +1.45 +0.62", "O3 -0.065 -0.039 3.119 -1.33 +1.09", "O4 1.704 0.984 1.168 -1.29 +0.56", "O5 -0.018 -1.987 1.256 -1.30 +0.55", "O6 -1.728 0.976 1.256 -1.31 +0.54", "O7 0.098 0.057 -3.271 -1.32 +1.00", "O8 -1.872 -1.078 -1.281 -1.28 +0.31", "O9 0.042 2.161 -1.353 -1.30 +0.35", "O10 1.893 -1.042 -1.357 -1.30 +0.34", "Ga11 -0.012 -2.036 3.202 +1.91 +0.54", "Ga12 -1.769 1.007 3.201 +1.91 +0.54", "Zn13 1.800 1.045 3.156 +1.32 +0.57", "Zn14 -1.805 -1.045 -3.253 +1.31 +0.59", "Ga15 0.035 2.067 -3.291 +1.91 +0.53", "Ga16 1.804 -1.001 -3.294 +1.91 +0.53", "O17 -1.650 0.916 5.189 -1.30 +0.66", "O18 -0.032 -1.896 5.190 -1.30 +0.67", "Zn19 0.052 0.022 5.671 +1.32 +0.63", "O20 0.049 1.926 -5.279 -1.30 +0.60", "O21 1.736 1.008 5.274 -1.30 +0.62"]}, "primitive_cell_Å": ["6.6346 0.0248 0.0275", "-1.6479 2.8543 0.0000", "1.6985 0.9806 8.6074"], "supercell_matrix": [[-2, -3, 1], [0, 3, -1], [-1, -3, -1]], "nearest_image_Å": 13.2}, "run_times": ["r²SCAN relaxation in VASP, with core levels and a triplet's single point (169 atoms): 2,025 s on 16 vCPUs (Intel Xeon).", "r²SCAN relaxation of the perfect cell in VASP, with core levels (168 atoms): 1,183 s on 16 vCPUs (AMD EPYC).", "r²SCAN single point in VASP, and its Bader charges in critic2, 2 runs (168 to 169 atoms): 760 to 1,950 s each on 16 vCPUs (AMD EPYC, Intel Xeon).", "r²SCAN single points without a core hole and with each, in VASP, from a semilocal warm-up, 4 runs (168 to 169 atoms): 829 to 5,077 s each on 16 vCPUs (AMD EPYC, Intel Xeon).", "HSE06 single point without a core hole, in VASP, from a semilocal warm-up, 2 runs (168 to 169 atoms): 2,914 to 3,777 s each on 16 vCPUs (AMD EPYC).", "HSE06 single point with a core hole, in VASP, from a semilocal warm-up, 10 runs (168 to 169 atoms): 2,747 to 5,220 s each on 16 vCPUs (AMD EPYC, Intel Xeon).", "PBEsol single points without a core hole and with each, in VASP, from a semilocal warm-up, 4 runs (168 to 169 atoms): 487 to 3,202 s each on 16 vCPUs (AMD EPYC).", "PBEsol single point without a core hole, in VASP, from a semilocal warm-up (168 atoms): 293 s on 16 vCPUs (AMD EPYC)."]}